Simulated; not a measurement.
{"film": "amorphous In–Zn oxide (In:Zn = 2:1)", "defect": "an oxygen vacancy", "method": "Plane-wave PAW DFT in VASP 6.6.1, with the potentials In_d, Ga_d_GW, Zn, O and H, at 450 eV, in a periodic amorphous cell of about 72 metal atoms, made self-consistent at the one k-point (¼, ¼, ¼). Each run begins with a rough one in PBEsol, which in a charged cell gives a BRMIX warning, as it starts from neutral atoms. Every run is a single point at a structure that r²SCAN relaxed in our DFT code, in a cell that a learned potential had quenched. A defect's structure is a minimum from a search about one site. It needn't be the lowest there, nor its charge the stable one. The cell has one defect for about 100 O, and a uniform background cancels any charge. Its O are matched to the perfect film's by the least movement, which also names any vacant site, and a distance from the defect is from the nearest of that site and its H. r²SCAN and LAK are meta-GGAs, and HSE06 is a screened hybrid. A quadrupole coupling, as NMR sees it, is C_Q = eQV_zz/h, where V_zz is the largest principal value in size of the electric field gradient at the nucleus, with the atoms at rest and no spin. η is that tensor's asymmetry, from 0 to 1, and near 1 the sign of C_Q means little. Q is 2.85783 for ²H, −25.58 for ¹⁷O, 772 for ¹¹⁵In, 107 for ⁷¹Ga and 122 for ⁶⁷Zn, in mb (Pyykkö, Mol. Phys. 116, 1328, 2018), the last good to 8%. The cores are frozen, so their polarisation is left out. The atoms described are any H, any hydroxyl's O, the nearest metal to any H on metal and, where electrons are trapped, the nearby metal or pair of metals whose spheres gain most s electrons in r²SCAN. Beside an H, those must also match the metals that hold the electrons in our DFT code. If that leaves no O or no metal, the most changed one is added, which is that within 4 Å whose 1s level the defect moves most, up or down. In, Ga and Zn count as bonded to O within 2.65, 2.35 and 2.5 Å, and to H within 2.45, 2.2 and 2.25, and H to O within 1.3.", "film's_making": "The film is modelled by 8 cubic, periodic and stoichiometric cells of 168 atoms, with no surface and no hydrogen of their own. A learned potential cooled each from a melt, at 30 K/ps from 1,900 to 700 K, at no pressure. Most compositions were cooled more slowly, but those like this one then tend to crystallise. r²SCAN relaxed the cells to zero pressure, though a cube keeps a shear stress of about 1 GPa, and aged them: it put a vacancy (neutral, and +2) or a proton at each O, or a hydride beside each metal atom, relaxed, undid that and relaxed again, and kept any form that was over 0.04 eV lower with no O–O or metal–metal bond. A wider search can still find lower ones. A sputtered or ALD film isn't made so, and its structure may differ.", "known_errors": "Against PySCF's r²SCAN with all electrons in 11 small molecules, the gradients at In, Ga and Zn were on average 10 to 12% too small with the usual potentials, and 2 to 4% with semicore ones, which free the next s and p shells. With either they were about 4% too small at O, and 3% too large at H. In four cells of amorphous InGaZnO₄, semicore potentials raised In's by 10%, Ga's by 9% and Zn's by 4%. No value here is corrected for that. In five defects' cells with the usual potentials, a cutoff of 600 eV or four k-points moved an element's in r²SCAN by under 1% on average. No larger cell was tried, and no second code has repeated a film.", "lab_check": "Against seven measured couplings of Zn, Ga and O in crystalline oxides and hydroxides, r²SCAN's median miss was 20%, which misses our bar of 15%, LAK's 20% and HSE06's 18%. r²SCAN's were 20 to 26% too small at three Ga, 43% at the one Zn, and up to 17% too large at three O. With semicore potentials, which we tried afterwards, its median miss was 18%. We found none at In or H, or in a film.", "series": "Quadrupole couplings: oxygen vacancies in amorphous In–Zn oxide (In:Zn = 2:1)", "cell": {"name": "cell 1, site 102", "atoms_with_no_defect": "In48 Zn24 O96", "side_Å": 13.05, "film's_density_g/cm³": 6.48}, "charge": "0", "metals_about_the_vacant_site_in_the_perfect_film": "In3", "atoms_within_4_Å_of_the_defect_or_described_below,_by_their_numbers_in_this_cell,_xyz_in_Å": "the vacant site: 0.00 0.00 0.00; In 28: -1.52 -0.63 0.05; In 22: 0.15 0.41 -1.98; In 35: 0.04 0.84 2.09; O 123: 1.42 -0.77 2.38; O 108: -1.92 -0.60 -2.09; O 136: 1.61 1.97 -1.48; O 103: -1.99 -0.03 2.32; O 155: -0.83 2.65 1.27; O 113: 2.87 -0.78 -0.77; O 121: -1.73 -2.42 1.00; O 73: 2.05 1.80 1.61; O 127: -3.14 0.82 -0.09; O 104: -1.13 2.04 -2.66; In 6: 1.33 3.28 0.38; In 12: 2.99 -1.57 1.24; Zn 61: 3.32 1.10 -1.13; Zn 58: -2.56 2.70 0.35; O 117: 1.00 -0.49 -3.61; Zn 52: -1.69 -2.05 2.95", "about_this_form": ["In r²SCAN this form's highest filled level lies over the conduction edge or within 0.3 eV of it, so in a larger cell the band may take its electrons."], "nuclei": [{"nucleus": "¹⁷O of atom 123", "is": "the most changed O within 4 Å", "neighbours_(and_how_many_O_each_metal_has)": "In at 2.08 Å (6 O), In at 2.10 Å (5 O), In at 2.14 Å (5 O)", "from_the_defect_Å": 2.88, "in_the_perfect_film": "In at 2.06 Å (6 O), In at 2.10 Å (5 O), In at 2.15 Å (6 O)", "moved_from_there_Å": 0.23, "in_the_perfect_film_in_r²SCAN": {"C_Q_MHz": 4.98, "η": 0.47}, "C_Q_MHz": {"r²SCAN": 5.68, "LAK": 5.24, "HSE06": 5.98}, "η": {"r²SCAN": 0.37, "LAK": 0.38, "HSE06": 0.37}}, {"nucleus": "¹¹⁵In of atom 28", "is": "a metal with a share of the trapped electrons", "neighbours": "O at 2.03, 2.18, 2.18 and 2.39 Å; nearest metal In at 2.83 Å", "from_the_defect_Å": 1.65, "in_the_perfect_film": "O at 2.01, 2.07, 2.13, 2.14 and 2.31 Å; nearest metal In at 3.14 Å", "moved_from_there_Å": 0.42, "s_electrons_gained_in_r²SCAN": 0.09, "in_the_perfect_film_in_r²SCAN": {"C_Q_MHz": -253, "η": 0.35}, "C_Q_MHz": {"r²SCAN": -242, "LAK": -239, "HSE06": -256}, "η": {"r²SCAN": 0.46, "LAK": 0.56, "HSE06": 0.51}}, {"nucleus": "¹¹⁵In of atom 22", "is": "a metal with a share of the trapped electrons", "neighbours": "O at 2.05, 2.18, 2.19 and 2.30 Å; nearest metal In at 2.83 Å", "from_the_defect_Å": 2.03, "in_the_perfect_film": "O at 2.05, 2.06, 2.16, 2.20 and 2.28 Å; nearest metal In at 3.18 Å", "moved_from_there_Å": 0.03, "s_electrons_gained_in_r²SCAN": 0.08, "in_the_perfect_film_in_r²SCAN": {"C_Q_MHz": -224, "η": 0.18}, "C_Q_MHz": {"r²SCAN": -168, "LAK": -172, "HSE06": -182}, "η": {"r²SCAN": 0.81, "LAK": 0.73, "HSE06": 0.76}}], "other_atoms_within_4_Å": {"columns": "the atom (and its neighbours), its distance from the defect in Å, C_Q in MHz in the perfect film in r²SCAN, the same here in r²SCAN, LAK and HSE06, and η here in r²SCAN", "rows": ["In 35 (5 O, was 6 O) 2.25 192 181 177 187 0.30", "O 108 (In4) 2.90 -1.48 2.16 1.98 2.15 0.50", "O 136 (In3Zn) 2.94 -2.33 -2.69 -2.51 -2.82 0.45", "O 103 (In3Zn2) 3.05 1.96 -3.10 -2.96 -3.24 0.56", "O 155 (In3Zn) 3.05 -2.92 -2.88 -2.71 -3.04 0.49", "O 113 (In2Zn) 3.08 4.99 4.48 4.29 4.68 0.60", "O 121 (In2Zn) 3.14 4.65 4.35 3.89 4.65 0.28", "O 73 (In3) 3.17 -4.19 -3.76 -3.54 -3.99 0.69", "O 127 (In3Zn) 3.24 3.01 -2.77 -2.60 -3.00 0.73", "O 104 (In4) 3.54 -1.96 -2.06 -1.89 -2.23 0.73", "In 6 (6 O) 3.56 -327 -323 -322 -341 0.11", "In 12 (5 O) 3.60 -183 178 175 189 0.95", "Zn 61 (4 O) 3.68 25.5 24.7 25.1 25.0 0.58", "Zn 58 (4 O) 3.74 -19.2 -17.8 -18.0 -18.6 0.60", "O 117 (In2Zn) 3.78 5.19 5.05 4.61 5.33 0.48", "Zn 52 (5 O) 3.97 10.0 10.9 11.1 11.0 0.36"]}, "run_times": ["r²SCAN ground state, with core levels and field gradients, in VASP, 2 runs (167 to 168 atoms): 480 to 677 s each on 16 vCPUs (AMD EPYC).", "LAK ground state, with core levels and field gradients, in VASP (167 atoms): 837 s on 16 vCPUs (Intel Xeon).", "HSE06 ground state, with core levels and field gradients, in VASP (167 atoms): 3,088 s on 16 vCPUs (AMD EPYC)."]}